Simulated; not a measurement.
{"formula": "CaLa3Pd8", "space_group": "R3m", "property": "optical response and colour of a metal", "method": {"name": "r²SCAN", "program": "dft", "known_error": "In our tests on 21 metals, its reflectance near 633 nm missed the measured one by 4 percentage points in the median, but by 19 to 28 in copper, TiN and AuAl₂, and in an earlier test by 38 in VN."}, "notes": ["The spectrum is that of independent particles, without local fields or spin–orbit coupling. The free electrons' damping isn't calculated, but taken as 0.1 eV. The transitions between bands are smeared by 0.1 eV, and their lifetimes, which would smooth peaks and dips, are left out.", "A reflectance is a flat surface's at normal incidence, and the colour is that of its mirror reflection in daylight. They and ε are means over polarisations. The film is free-standing and has that mean ε, and the sunlight is AM1.5G. The sphere is far smaller than the wavelength, and a value for a range is a mean over photon energy. The dip is the lowest clear local minimum from 390 to 750 nm, and its place is only rough.", "r²SCAN misplaces the f levels of La, so the transitions from or to them are unreliable.", "The lowest plasmon is taken as the first energy at which ε₁ rises through zero with an ε₂ under 2, or under 5 if that zero is sharp. The strongest peak of energy loss can lie far higher. Over 8 eV ε₁ often grazes zero, so the plasmon can be many eV wide, and another zero could have counted. Its energy hasn't been tested against measurement."], "structure": {"cell": {"a": 5.508, "c": 27}, "sites": [["Ca", "3a", 0, 0, 0], ["La", "3a", 0, 0, 0.1236], ["La", "3a", 0, 0, 0.5024], ["La", "3a", 0, 0, 0.6292], ["Pd", "3a", 0, 0, 0.3142], ["Pd", "3a", 0, 0, 0.8138], ["Pd", "9b", 0.1662, 0.8338, 0.397], ["Pd", "9b", 0.1666, 0.8334, 0.8974]], "relaxed_in": "r²SCAN", "starting_structure": "a calculated one from the Alexandria database"}, "values": {"unscreened_plasma_energy_of_free_electrons_eV": 3.01, "polarisation_of_plasmon_and_onset": "none, as they are those of the mean ε", "lowest_plasmon_eV": 8.62, "interband_onset_eV": null, "reflectance_percent": {"450 nm": 51, "550 nm": 49, "633 nm": 55, "650 nm": 55}, "permittivity_at_633_nm": {"ε1": -1.5, "ε2": 19}, "dip_in_reflectance": {"wavelength_nm": 520, "reflectance_percent": 48}, "interband_ε2": {"0.5 eV": 47, "0.75 eV": 46, "1 eV": 46, "1.25 eV": 32, "1.5 eV": 24, "2 eV": 18, "3 eV": 17, "5 eV": 8.5}, "plasmonic_quality_−ε1/ε2_at_633_nm": 0.08, "colour_CIELAB": {"L*": 76, "a*": 4, "b*": -1, "C*": 5}, "sunlight_absorbed_by_an_opaque_piece_percent": 43, "daylight_through_a_10_nm_film_percent": 26, "width_of_hyperbolic_range_eV": 0.0, "absorption_of_a_small_sphere_in_water_um2_per_um3": {"400 to 700 nm": 14, "700 to 1350 nm": 5.2}, "mean_interband_ε2_from_800_to_2500_nm": 39}, "ground_state": {"method": "r²SCAN", "program": "dft", "energy_above_hull_meV_per_atom": 25, "magnetic_order": "none"}, "notes_on_the_results": {"notes": ["The mean ε₁ first rises through zero at 0.53 eV, but with an ε₂ of 52 that is too damped to count as a plasmon. The lowest zero that is sharp, or has little loss, is the plasmon at 8.62 eV.", "The mean ε₂ of the transitions between bands is already over 1 at 0.3 eV, the lowest energy that is looked at, so no onset is given. A clear window, in which it stays under 1 just above the plasmon, is looked for only where the plasmon lies under 5 eV.", "At 633 nm, depending on the polarisation, it reflects 54% across c and 56% along c, a contrast of 2 points.", "The absorption of a small sphere of it in water has no strong, clear peak between 0.5 and 5 eV, but rises to 63 μm² per μm³ by 5 eV. The sphere's plasmon needs ε₁ near −3.5 and a small ε₂.", "From 1.72 eV to 1.87 eV, ε₁ is negative for one polarisation and positive for another. But to count as hyperbolic it has to be larger in size than ε₂ in both, and no such range is 0.05 eV wide. Within that stretch it comes nearest at 1.80 eV, where ε is 0.54 + 21i across c and −0.97 + 22i along c."]}, "run_times": {"this_property": ["r²SCAN single point with independent-particle optics (12 atoms, 256 k-points, 244 bands, k·p interpolation between the k-points): 3.3 min on 4 vCPUs (AMD EPYC)."]}}